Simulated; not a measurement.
{"formula": "BaSn(AsO4)2", "space_group": "C2/m", "property": "lattice thermal conductivity", "of": {"temperature_K": 300}, "method": {"name": "harmonic phonons by finite displacements in r²SCAN", "program": "Our DFT code for the forces and phonopy 4.13 for the interpolation, with our own scripts for the force constants and sums", "known_error": "In our tests of r²SCAN, 11 of 136 crystals with a measured structure had an imaginary mode, and in 7 crystals whose lowest mode was at 20i to 73i cm⁻¹, VASP's lay within 9 cm⁻¹ of it."}, "notes": ["Wavevectors q are in the reciprocal axes of the conventional cell.", "The values leave out spin–orbit coupling.", "The remaining notes are on the crystal's structure and ground state.", "The gap in r²SCAN is typically 20 to 30% too narrow, by our tests."], "caution": "Some of these results are doubtful; see the notes after them.", "values": {"conductivity_W_per_m_K": null}, "structure": {"cell": {"a": 8.316, "b": 5.51, "c": 7.994, "beta": 94.67}, "sites": [["Ba", "2a", 0, 0, 0], ["Sn", "2c", 0, 0, 0.5], ["As", "4i", 0.3735, 0, 0.7067], ["O", "4i", 0.2425, 0, 0.5352], ["O", "4i", 0.3092, 0, 0.8977], ["O", "8j", 0.0078, 0.249, 0.3077]], "relaxed_in": "r²SCAN", "starting_structure": "a calculated one, made by putting other elements into a structure from the Materials Project or the Crystallography Open Database and relaxing it with the learned potential PET-OMat"}, "ground_state": {"method": "r²SCAN", "program": "our DFT code", "energy_above_hull_meV_per_atom": 0, "magnetic_order": "none"}, "notes_on_the_results": {"notes": ["No conductivity was calculated, since the Boltzmann equation needs every phonon to be real.", "There are imaginary modes at 2 of the 10 wavevectors that were calculated. The lowest calculated mode is 27i cm⁻¹ at q = (1, 0, 1/2). It has 75% of its kinetic energy on Ba and 23% on O, and moves the atoms mostly along b. Ba moves furthest. So the crystal would distort at 0 K, unless zero-point motion prevents it. Heat can make such a structure stable, which harmonic phonons can't show."]}, "run_times": {"this_property": ["Our DFT code, r²SCAN single point, 101 runs: from 10 s (12 atoms, 64 k-points) to 38 s (24 atoms, 32 k-points) on 4 vCPUs (AMD EPYC), summing to 43 min.", "Our DFT code, r²SCAN single point, 41 runs (48 atoms, 16 k-points): 15 to 28 s each on 16 vCPUs (AMD EPYC), summing to 14 min.", "Our DFT code, r²SCAN DFPT permittivity and Born charges with their ground state (12 atoms, 48 k-points, further k-points of its own for the field's response): 14 s on 16 vCPUs (AMD EPYC).", "phonopy, phonon spectrum and thermal properties from given force constants (12 atoms): 9 s on 4 vCPUs (Intel Xeon).", "phonopy, phonon density of states from given force constants (12 atoms): 5 s on 4 vCPUs (Intel Xeon).", "Together these used 6.7 vCPU-hours."]}}